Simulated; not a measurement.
{"material": "amorphous SiO₂/largely crystalline HfO₂ with an oxide layer of 75% Gd and 25% Sr", "family": "dipole layers between amorphous silica and largely crystalline hafnia", "design": {"dopant": "Sr", "codopant": "Gd", "share": 75}, "added_cations_1e14_per_cm2": {"Gd": 5.44, "Sr": 1.81}, "method": "Learned potentials made this structure. NEP89 quenched the two films, and PET-MAD relaxed them, and then, with every mass set to 25 u, melted the middle of the stack at 5000 K, held it at 3200 K for 4.5 ps, cooled it to 1400 K in 9 ps and then to 100 K, and relaxed it. r²SCAN in VASP at 420 eV (PAW, Γ point, dipole correction) then relaxed it for up to 12 steps, towards 0.12 eV/Å. Atoms tagged 0 stayed where the potentials put them, and those tagged 2 moved as one body. A threshold shift is the vacuum step of a blank, which is the same stack with a layer of HfO₂, less this stack's. The learned potential is poor for open 4f shells, so it melted Y in place of Gd, and only the DFT relaxation tells the two apart. There Gd is trivalent, with its 4f electrons held in the core, so their levels are left out of the gap. Our DFT code has no PAW file of Eu, Gd or Yb with 4f in the core, so VASP calculated these cells. The undoped ones are our DFT code's.", "check_against_measurements": "This method missed its check: for six elements, differences between mean shifts were 0.32 V off, where 0.25 was allowed and predicting no change gives 0.44. That supports a large change's direction, and not its size. The other quantities are unchecked. Measured with Gd alone, in other stacks: about −0.35 V from a cap of unknown dose, though +0.11 V without the gate's silicon overlayer (Caraveo-Frescas et al., Applied Physics Letters, 2012). Measured with Sr alone, in other stacks: the most negative of five caps of unknown dose (Kirsch et al., Applied Physics Letters, 2008), whose shifts were 0.25 to 0.6 V in size (Sivasubramani et al., VLSI Symposium 2007).", "limits": "There is no silicon channel, gate metal or fixed charge, and the layer was put at the interface by hand. The potentials have no explicit long-range electrostatics. PET-MAD's energies favour large dipoles more than r²SCAN's do, so it probably exaggerates differences between layers. The slab's free faces can set its gap. The melt's height is fixed by an assumed volume for each oxide, which the added thickness mostly repeats.", "note": "This is one small glass. Its step scatters from glass to glass by 0.6 to 1.2 V, depending on the layer, so only the mean of many is a prediction. A state's shares are of its weight inside VASP's PAW spheres, and another division would give other shares.", "zero_of_the_shifts": "The blank only adds HfO₂ to HfO₂, which should shift nothing, yet its vacuum step lies 0.26 ± 0.05 V from that of the stack with no layer, for an unknown cause. So the zero of these shifts is unsure by about that much, and those from the blank were mostly more negative than the measured ones.", "threshold_shift_of_all_cells_V": {"mean": -0.618, "standard_error": 0.074, "cells": 128, "mean_from_the_stack_with_no_layer": -0.353}, "r2SCAN": {"vacuum_step_hafnia_less_silica_eV": -0.274, "slab_gap_eV": 3.851, "highest_filled_state_shares": {"O": 0.95, "Si": 0.0, "Hf": 0.05, "Sr": 0.0, "Gd": 0.0}, "lowest_empty_state_shares": {"O": 0.34, "Si": 0.09, "Hf": 0.05, "Sr": 0.13, "Gd": 0.4}, "threshold_shift_V": -1.353, "largest_force_left_eV_per_angstrom": 0.157, "dopants": {"Gd": {"effective_coordination_number": 5.2, "oxygen_bond_angstrom": 2.28, "share_of_its_oxygens_on_Si": 0.38, "share_of_its_oxygens_on_Hf": 0.67}, "Sr": {"effective_coordination_number": 4.52, "oxygen_bond_angstrom": 2.462, "share_of_its_oxygens_on_Si": 0.78, "share_of_its_oxygens_on_Hf": 0.11}}, "Si_O_Si_bridges": 43, "oxygens_on_one_Si": 10, "O_O_bonds": 0}, "structure_from_the_learned_potentials": {"cell_angstrom": [10.5, 10.5, 29.0], "elements": "O O O Si O Si Si Si O O O O O O Si O Si Si O O O O O O Si O Si O O Si Si Si O Si O O O Si Si O O O O O O O O Si O O O Si O Si O O O O O O Si O Si O Si O Si O Si O Si O O O O O O O Hf O O O O O O Hf Hf Hf O Hf O Hf O O Hf O O O O O O O O O O Hf O O Hf O O O O Hf O Hf Hf O O O O Hf O Hf O O Hf O O O Hf Hf O O Hf Hf Hf Hf O Hf Hf O O Hf O O O Sr Gd Gd O O Sr O Gd O Gd Gd O O O Gd O", "tags": "1010001111111110011110001100010101011111001110111010111000000010011100001121121121221222111112221212112112221122111122222121122111112122222122211111111111111111111", "positions_angstrom": [[4.175, 6.158, 10.505], [4.009, 0.845, 5.679], [1.528, 2.819, 12.332], [4.506, 9.771, 5.794], [3.148, 3.468, 6.147], [2.521, 4.906, 6.743], [4.123, 4.833, 9.455], [9.23, 2.966, 9.178], [6.755, 7.29, 10.972], [9.683, 10.035, 12.319], [8.473, 6.097, 17.996], [7.014, 9.611, 12.089], [1.195, 6.103, 14.512], [8.15, 4.319, 14.768], [3.018, 10.472, 11.922], [4.399, 2.02, 8.039], [7.486, 9.611, 5.986], [4.34, 2.057, 9.797], [1.581, 10.034, 11.338], [3.633, 0.869, 10.663], [7.524, 1.704, 12.455], [7.993, 0.663, 5.844], [10.472, 0.589, 6.229], [8.596, 8.468, 5.571], [7.166, 8.901, 10.686], [8.514, 8.927, 9.757], [9.773, 7.464, 6.127], [3.448, 8.718, 5.083], [9.188, 4.302, 8.257], [1.741, 2.158, 13.785], [3.411, 1.947, 6.742], [8.526, 4.681, 13.218], [0.634, 7.739, 5.238], [0.488, 3.749, 11.481], [2.069, 1.305, 7.4], [0.324, 1.76, 14.522], [0.626, 8.072, 12.973], [6.944, 0.343, 13.142], [10.395, 7.007, 14.105], [8.024, 3.062, 10.192], [2.666, 6.396, 6.035], [0.243, 10.16, 8.624], [5.493, 0.695, 13.737], [3.539, 3.469, 10.045], [9.679, 3.81, 12.507], [9.349, 5.873, 6.054], [6.016, 9.671, 9.791], [0.309, 9.127, 11.697], [0.251, 8.155, 10.367], [8.902, 1.745, 8.123], [3.728, 9.123, 12.42], [9.834, 4.478, 6.768], [5.798, 4.943, 9.382], [7.053, 2.867, 11.42], [0.061, 2.918, 10.104], [1.863, 9.152, 6.923], [10.144, 7.732, 7.704], [6.03, 9.548, 5.213], [9.42, 3.087, 5.963], [0.948, 4.583, 6.917], [9.185, 1.55, 6.522], [3.348, 5.159, 8.1], [5.76, 6.474, 9.998], [7.209, 9.273, 7.548], [2.166, 7.961, 5.809], [5.697, 2.355, 10.666], [9.996, 8.736, 9.034], [7.145, 4.286, 12.319], [1.078, 0.036, 7.284], [4.611, 9.432, 7.392], [5.838, 8.989, 8.346], [5.655, 7.423, 8.735], [2.642, 0.79, 13.383], [8.477, 9.386, 18.114], [1.695, 4.295, 23.864], [8.54, 2.796, 17.896], [7.16, 2.008, 15.708], [4.134, 0.786, 23.914], [9.895, 0.712, 18.505], [5.828, 4.282, 20.226], [1.73, 2.549, 21.908], [9.396, 0.696, 16.449], [1.694, 0.795, 23.861], [6.946, 7.79, 23.865], [0.58, 0.702, 20.247], [5.571, 4.289, 22.391], [0.323, 4.292, 22.389], [8.239, 6.038, 23.489], [0.584, 4.326, 20.201], [7.183, 2.579, 19.764], [3.279, 9.638, 18.114], [1.989, 6.01, 19.726], [0.51, 2.464, 18.417], [4.136, 4.288, 23.915], [5.571, 0.788, 22.392], [9.384, 0.791, 23.917], [0.554, 6.095, 18.227], [1.732, 9.54, 21.907], [8.359, 4.312, 19.951], [9.387, 4.29, 23.915], [0.518, 9.479, 18.284], [0.545, 7.77, 20.224], [9.702, 2.543, 22.099], [5.82, 2.51, 18.317], [9.131, 6.226, 13.356], [8.238, 9.538, 23.49], [9.708, 9.543, 22.101], [4.454, 2.538, 22.102], [7.201, 9.52, 19.828], [3.127, 4.293, 19.984], [6.981, 6.041, 21.906], [9.706, 6.041, 22.096], [3.052, 7.707, 19.851], [4.568, 4.229, 18.45], [5.89, 7.814, 20.198], [9.034, 2.664, 15.874], [8.236, 2.54, 23.492], [4.456, 9.537, 22.099], [6.982, 9.535, 21.908], [6.946, 4.292, 23.862], [1.696, 7.789, 23.858], [4.494, 0.808, 18.511], [1.732, 6.037, 21.903], [9.783, 7.775, 18.59], [5.094, 4.4, 16.31], [4.456, 6.038, 22.099], [0.32, 0.794, 22.392], [5.836, 0.801, 20.266], [3.13, 5.72, 17.847], [5.927, 9.726, 18.298], [1.99, 9.502, 19.741], [1.99, 2.532, 19.791], [9.388, 7.788, 23.911], [8.348, 0.85, 19.788], [0.323, 7.789, 22.387], [5.574, 7.787, 22.392], [2.987, 6.037, 23.487], [2.986, 2.54, 23.49], [4.136, 7.787, 23.915], [9.854, 4.331, 18.52], [2.987, 9.537, 23.489], [6.98, 2.538, 21.909], [6.943, 0.789, 23.862], [7.206, 6.043, 19.812], [1.104, 5.165, 11.193], [10.37, 4.124, 16.479], [5.703, 7.81, 16.121], [4.174, 9.443, 14.775], [1.875, 4.792, 16.118], [5.064, 2.422, 15.303], [9.877, 8.005, 15.258], [2.672, 3.077, 14.788], [2.469, 6.723, 12.088], [7.835, 10.238, 14.379], [6.733, 5.909, 16.284], [3.082, 0.804, 20.014], [7.114, 10.388, 16.468], [9.981, 10.101, 14.476], [8.408, 7.742, 20.05], [5.865, 5.936, 18.294], [3.289, 2.578, 18.089], [4.615, 7.851, 18.26], [4.858, 0.65, 16.432]]}, "structure_after_r2SCAN": {"cell_angstrom": [10.5, 10.5, 29.0], "elements": "O O O Si O Si Si Si O O O O O O Si O Si Si O O O O O O Si O Si O O Si Si Si O Si O O O Si Si O O O O O O O O Si O O O Si O Si O O O O O O Si O Si O Si O Si O Si O Si O O O O O O O Hf O O O O O O Hf Hf Hf O Hf O Hf O O Hf O O O O O O O O O O Hf O O Hf O O O O Hf O Hf Hf O O O O Hf O Hf O O Hf O O O Hf Hf O O Hf Hf Hf Hf O Hf Hf O O Hf O O O Sr Gd Gd O O Sr O Gd O Gd Gd O O O Gd O", "tags": "1010001111111110011110001100010101011111001110111010111000000010011100001121121121221222111112221212112112221122111122222121122111112122222122211111111111111111111", "positions_angstrom": [[4.247, 6.104, 10.505], [4.009, 0.845, 5.679], [1.661, 2.778, 12.154], [4.506, 9.771, 5.794], [3.148, 3.468, 6.147], [2.521, 4.906, 6.743], [4.135, 4.801, 9.441], [9.285, 2.956, 9.151], [6.839, 7.196, 10.906], [9.928, 10.247, 12.126], [8.727, 5.966, 17.726], [7.209, 9.499, 12.027], [1.34, 6.095, 14.275], [8.359, 4.284, 14.613], [3.181, 10.364, 11.833], [4.399, 2.02, 8.039], [7.486, 9.611, 5.986], [4.4, 2.043, 9.774], [1.839, 9.762, 11.156], [3.745, 0.816, 10.604], [7.632, 1.645, 12.349], [7.993, 0.663, 5.844], [10.472, 0.589, 6.229], [8.596, 8.468, 5.571], [7.214, 8.814, 10.625], [8.525, 8.884, 9.676], [9.773, 7.464, 6.127], [3.448, 8.718, 5.083], [9.188, 4.302, 8.257], [1.864, 2.116, 13.605], [3.411, 1.947, 6.742], [8.672, 4.672, 13.07], [0.634, 7.739, 5.238], [0.652, 3.745, 11.314], [2.069, 1.305, 7.4], [0.435, 1.773, 14.335], [0.608, 8.146, 12.925], [7.114, 0.259, 13.033], [10.492, 6.973, 14.017], [8.1, 3.068, 10.166], [2.666, 6.396, 6.035], [0.243, 10.16, 8.624], [5.646, 0.547, 13.603], [3.577, 3.433, 10.038], [9.833, 3.859, 12.32], [9.349, 5.873, 6.054], [6.037, 9.635, 9.804], [0.414, 9.155, 11.578], [0.244, 8.105, 10.324], [8.902, 1.745, 8.123], [3.934, 9.049, 12.354], [9.834, 4.478, 6.768], [5.81, 4.904, 9.287], [7.13, 2.833, 11.373], [0.17, 2.893, 9.973], [1.863, 9.152, 6.923], [10.144, 7.732, 7.704], [6.03, 9.548, 5.213], [9.42, 3.087, 5.963], [0.948, 4.583, 6.917], [9.185, 1.55, 6.522], [3.348, 5.159, 8.1], [5.807, 6.414, 9.946], [7.209, 9.273, 7.548], [2.166, 7.961, 5.809], [5.76, 2.36, 10.627], [10.005, 8.725, 9.008], [7.245, 4.256, 12.256], [1.078, 0.036, 7.284], [4.611, 9.432, 7.392], [5.838, 8.989, 8.346], [5.655, 7.423, 8.735], [2.673, 0.681, 13.237], [8.712, 9.275, 17.85], [1.908, 4.168, 23.54], [8.703, 2.766, 17.612], [7.37, 1.942, 15.394], [4.347, 0.659, 23.59], [10.114, 0.567, 18.246], [6.038, 4.144, 19.922], [1.943, 2.422, 21.584], [9.589, 0.644, 16.239], [1.907, 0.668, 23.537], [7.16, 7.663, 23.541], [0.777, 0.56, 19.948], [5.785, 4.162, 22.067], [0.536, 4.165, 22.065], [8.453, 5.912, 23.165], [0.8, 4.218, 19.889], [7.387, 2.477, 19.456], [3.481, 9.535, 17.831], [2.202, 5.909, 19.442], [0.692, 2.338, 18.135], [4.35, 4.161, 23.591], [5.784, 0.661, 22.068], [9.598, 0.664, 23.593], [0.813, 5.965, 17.898], [1.945, 9.413, 21.583], [8.575, 4.196, 19.686], [9.6, 4.163, 23.59], [0.747, 9.363, 17.958], [0.746, 7.644, 19.889], [9.916, 2.416, 21.775], [6.028, 2.394, 17.996], [9.227, 6.236, 13.232], [8.451, 9.411, 23.166], [9.921, 9.416, 21.777], [4.668, 2.411, 21.777], [7.433, 9.378, 19.538], [3.331, 4.182, 19.687], [7.195, 5.914, 21.581], [9.919, 5.914, 21.771], [3.243, 7.612, 19.603], [4.786, 4.123, 18.188], [6.126, 7.675, 19.91], [9.234, 2.595, 15.64], [8.45, 2.413, 23.168], [4.67, 9.41, 21.775], [7.196, 9.408, 21.584], [7.159, 4.165, 23.537], [1.909, 7.662, 23.534], [4.699, 0.694, 18.274], [1.946, 5.91, 21.578], [10.01, 7.653, 18.241], [5.246, 4.352, 16.058], [4.67, 5.911, 21.774], [0.534, 0.667, 22.067], [6.036, 0.71, 19.967], [3.398, 5.672, 17.63], [6.124, 9.604, 18.068], [2.192, 9.387, 19.439], [2.193, 2.434, 19.481], [9.601, 7.661, 23.587], [8.527, 0.742, 19.45], [0.536, 7.662, 22.062], [5.788, 7.66, 22.068], [3.2, 5.91, 23.163], [3.2, 2.413, 23.166], [4.35, 7.66, 23.591], [10.049, 4.235, 18.242], [3.201, 9.41, 23.165], [7.193, 2.412, 21.584], [7.156, 0.662, 23.537], [7.457, 5.926, 19.527], [1.3, 5.138, 10.983], [10.577, 4.037, 16.218], [5.885, 7.714, 15.851], [4.329, 9.305, 14.716], [2.083, 4.764, 15.912], [5.224, 2.345, 15.106], [10.032, 7.896, 15.256], [2.827, 3.01, 14.577], [2.489, 6.852, 11.922], [8.07, 10.134, 14.202], [6.954, 5.814, 16.002], [3.26, 0.698, 19.72], [7.31, 10.336, 16.265], [10.215, 10.052, 14.331], [8.634, 7.618, 19.717], [6.121, 5.791, 18.027], [3.502, 2.479, 17.813], [4.818, 7.704, 18.01], [5.06, 0.546, 16.232]]}, "run_times": ["melt and quench of 2 cells with the learned potential PET-MAD, 64 runs (163 atoms): 2,127 to 6,183 s each on 4 vCPUs (AMD EPYC, Intel Xeon).", "r²SCAN relaxation in VASP, 128 runs (163 atoms): 764 to 6,133 s each on 16 vCPUs (AMD EPYC, Intel Xeon).", "HSE06 single point in VASP, 4 runs (163 atoms): 1,410 to 1,821 s each on 16 vCPUs (AMD EPYC, Intel Xeon)."]}